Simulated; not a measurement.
{"material": "amorphous Ba₀.₈Ga₀.₂O₀.₉₄N₀.₁ on 4H-SiC", "family": "amorphous insulators on GaN and silicon carbide", "design": {"channel": "4H-SiC", "host": "Ba", "guest": "Ga", "share": 0.2, "nitrogen": 0.1}, "what": "one periodic stack of amorphous Ba₀.₈Ga₀.₂O₀.₉₄N₀.₁ and 4H-SiC(0001), with two interfaces", "formula": "Ba36Ga9C120H24N5O54Si120", "method": "Quenched from the melt with the learned potential PET-MAD, and partly relaxed in r²SCAN with the channel's inner planes held. The barriers use this stack's line-up, HSE06 edges for the channel, and dielectric-dependent PBE0 edges for the vibrating glass. The channel is two mirrored halves, whose backs are capped with hydrogen and face each other across a gap.", "check_against_measurements": {"summary": "Barriers for holes were compared with 18 photoemission values from three groups, mostly of simple oxides on GaN. A change of insulator within one group's values was 0.63 eV off, against 1.03 eV for predicting no change, but among the metal oxides alone it was hardly better than predicting no change. Barriers for electrons failed the same check (1.6 eV off, no better than no change), and oxynitrides, the interface's own dipole and the other properties are unchecked.", "properties": {"barrier for holes": {"bar": "missed, with an error in a change of 0.63 eV, where 0.5 was allowed and predicting no change gives 1.03", "least_change_taken_as_resolved": "0.65 eV"}}, "failed": {"barrier for electrons": "an error in a change of 1.63 eV, against a bar of 0.50 and 1.60 for predicting no change"}}, "known_limit": "Against 12 measured cases on GaN and SiC, ten of this method's conduction edges were within about 0.8 eV, as often high as low. MgO's was about 3 eV too low, and that of an oxide of Al and Ti 1.5 eV too high. So a change in the barrier for electrons between insulators was no better than predicting none.", "caveats": ["By our own rule, a cell is partly crystallised if its cations' strongest Bragg peak is over half a perfect crystal's. Glassy ones have 0.15 to 0.4 of it, and some lie between.", "The hybrid's gaps of these glasses can miss those of real films by about 2 eV either way. Silica's is 9.9 eV against a measured 8.9 (Afanas'ev and Stesmans, 2000), and MgO's barriers on GaN are 2.3 eV for holes and 0.1 for electrons, against a measured 1.2 and 2.8 (Supardan and colleagues, 2019)."], "quench_ps": 14.1, "partly_crystallised": false, "strongest_bragg_peak_of_the_cations": 0.296, "barriers_ev": {"electrons": -0.917, "holes": 0.726}, "r2scan_gap_at_one_k_point_ev": 1.5, "largest_force_left_ev_angstrom": 0.168, "structure_from_learned_potential": {"lattice_angstrom": [[9.228, 5.328, 0.0], [-9.228, 5.328, 0.0], [0.0, 0.0, 51.321]], "sites_fractional": [["Si", 0.0027, 0.5032, 0.5241], ["Si", 0.1665, 0.8358, 0.5322], ["Si", 0.9987, 0.0018, 0.5328], ["Si", 0.1717, 0.3421, 0.5352], ["Si", 0.3344, 0.6723, 0.5352], ["Si", 0.3277, 0.1648, 0.5362], ["Si", 0.5051, 0.5024, 0.5366], ["Si", 0.6679, 0.8359, 0.5367], ["Si", 0.5019, 0.0047, 0.5354], ["Si", 0.666, 0.332, 0.5348], ["Si", 0.8382, 0.6726, 0.5345], ["Si", 0.8358, 0.1705, 0.535], ["C", 0.1694, 0.6706, 0.5203], ["C", 0.334, 0.0021, 0.522], ["C", 0.1661, 0.1715, 0.5222], ["C", 0.3387, 0.506, 0.5229], ["C", 0.5017, 0.8368, 0.5229], ["C", 0.4991, 0.3331, 0.5231], ["C", 0.6699, 0.6692, 0.523], ["C", 0.8322, 0.0025, 0.5221], ["C", 0.6691, 0.169, 0.522], ["C", 0.8337, 0.5027, 0.5218], ["C", 0.0006, 0.8356, 0.5206], ["C", 0.0027, 0.3357, 0.5212], ["Si", 0.1686, 0.6683, 0.4836], ["Si", 0.334, 0.0013, 0.4853], ["Si", 0.1673, 0.1679, 0.4854], ["Si", 0.3354, 0.5011, 0.4858], ["Si", 0.501, 0.834, 0.4859], ["Si", 0.499, 0.3327, 0.4859], ["Si", 0.6668, 0.6674, 0.4858], ["Si", 0.832, 0.9999, 0.4854], ["Si", 0.6662, 0.1661, 0.4854], ["Si", 0.8317, 0.5003, 0.4842], ["Si", 0.9996, 0.834, 0.4844], ["Si", 0.0004, 0.3321, 0.484], ["C", 0.1667, 0.5, 0.4728], ["C", 0.3333, 0.8333, 0.4728], ["C", 0.1667, 1.0, 0.4728], ["C", 0.3333, 0.3333, 0.4728], ["C", 0.5, 0.6667, 0.4728], ["C", 0.5, 0.1667, 0.4728], ["C", 0.6667, 0.5, 0.4728], ["C", 0.8333, 0.8333, 0.4728], ["C", 0.6667, 1.0, 0.4728], ["C", 0.8333, 0.3333, 0.4728], ["C", 0.0, 0.6667, 0.4728], ["C", 0.0, 0.1667, 0.4728], ["Si", 0.1667, 0.5, 0.4359], ["Si", 0.3333, 0.8333, 0.4359], ["Si", 0.1667, 1.0, 0.4359], ["Si", 0.3333, 0.3333, 0.4359], ["Si", 0.5, 0.6667, 0.4359], ["Si", 0.5, 0.1667, 0.4359], ["Si", 0.6667, 0.5, 0.4359], ["Si", 0.8333, 0.8333, 0.4359], ["Si", 0.6667, 1.0, 0.4359], ["Si", 0.8333, 0.3333, 0.4359], ["Si", 0.0, 0.6667, 0.4359], ["Si", 0.0, 0.1667, 0.4359], ["C", 0.1667, 0.6667, 0.4236], ["C", 0.3333, 0.0, 0.4236], ["C", 0.1667, 0.1667, 0.4236], ["C", 0.3333, 0.5, 0.4236], ["C", 0.5, 0.8333, 0.4236], ["C", 0.5, 0.3333, 0.4236], ["C", 0.6667, 0.6667, 0.4236], ["C", 0.8333, 0.0, 0.4236], ["C", 0.6667, 0.1667, 0.4236], ["C", 0.8333, 0.5, 0.4236], ["C", 0.0, 0.8333, 0.4236], ["C", 0.0, 0.3333, 0.4236], ["Si", 0.1667, 0.6667, 0.3868], ["Si", 0.3333, 0.0, 0.3868], ["Si", 0.1667, 0.1667, 0.3868], ["Si", 0.3333, 0.5, 0.3868], ["Si", 0.5, 0.8333, 0.3868], ["Si", 0.5, 0.3333, 0.3868], ["Si", 0.6667, 0.6667, 0.3868], ["Si", 0.8333, 0.0, 0.3868], ["Si", 0.6667, 0.1667, 0.3868], ["Si", 0.8333, 0.5, 0.3868], ["Si", 0.0, 0.8333, 0.3868], ["Si", 0.0, 0.3333, 0.3868], ["C", 1.0, 0.5, 0.3746], ["C", 0.1667, 0.8333, 0.3746], ["C", 0.0, 0.0, 0.3746], ["C", 0.1667, 0.3333, 0.3746], ["C", 0.3333, 0.6667, 0.3746], ["C", 0.3333, 0.1667, 0.3746], ["C", 0.5, 0.5, 0.3746], ["C", 0.6667, 0.8333, 0.3746], ["C", 0.5, 1.0, 0.3746], ["C", 0.6667, 0.3333, 0.3746], ["C", 0.8333, 0.6667, 0.3746], ["C", 0.8333, 0.1667, 0.3746], ["Si", 1.0, 0.5, 0.3377], ["Si", 0.1667, 0.8333, 0.3377], ["Si", 0.0, 0.0, 0.3377], ["Si", 0.1667, 0.3333, 0.3377], ["Si", 0.3333, 0.6667, 0.3377], ["Si", 0.3333, 0.1667, 0.3377], ["Si", 0.5, 0.5, 0.3377], ["Si", 0.6667, 0.8333, 0.3377], ["Si", 0.5, 1.0, 0.3377], ["Si", 0.6667, 0.3333, 0.3377], ["Si", 0.8333, 0.6667, 0.3377], ["Si", 0.8333, 0.1667, 0.3377], ["C", 0.1667, 0.6667, 0.3254], ["C", 0.3333, 0.0, 0.3254], ["C", 0.1667, 0.1667, 0.3254], ["C", 0.3333, 0.5, 0.3254], ["C", 0.5, 0.8333, 0.3254], ["C", 0.5, 0.3333, 0.3254], ["C", 0.6667, 0.6667, 0.3254], ["C", 0.8333, 0.0, 0.3254], ["C", 0.6667, 0.1667, 0.3254], ["C", 0.8333, 0.5, 0.3254], ["C", 0.0, 0.8333, 0.3254], ["C", 0.0, 0.3333, 0.3254], ["H", 0.1667, 0.6667, 0.3046], ["H", 0.3333, 0.0, 0.3046], ["H", 0.1667, 0.1667, 0.3046], ["H", 0.3333, 0.5, 0.3046], ["H", 0.5, 0.8333, 0.3046], ["H", 0.5, 0.3333, 0.3046], ["H", 0.6667, 0.6667, 0.3046], ["H", 0.8333, 0.0, 0.3046], ["H", 0.6667, 0.1667, 0.3046], ["H", 0.8333, 0.5, 0.3046], ["H", 0.0, 0.8333, 0.3046], ["H", 0.0, 0.3333, 0.3046], ["Si", 0.9796, 0.4748, 0.0015], ["Si", 0.1692, 0.8412, 0.9979], ["Si", 0.0004, 0.0055, 0.0094], ["Si", 0.1555, 0.324, 0.0009], ["Si", 0.328, 0.6614, 0.9972], ["Si", 0.3327, 0.1709, 0.9993], ["Si", 0.5009, 0.5053, 0.0003], ["Si", 0.6725, 0.8388, 0.998], ["Si", 0.5037, 0.0015, 0.9967], ["Si", 0.6621, 0.3357, 0.998], ["Si", 0.8328, 0.6648, 0.9978], ["Si", 0.8479, 0.2067, 0.9988], ["C", 0.1584, 0.663, 0.0091], ["C", 0.3366, 0.0029, 0.0109], ["C", 0.1695, 0.1675, 0.0143], ["C", 0.3289, 0.497, 0.0111], ["C", 0.4992, 0.832, 0.01], ["C", 0.4982, 0.3362, 0.0121], ["C", 0.6701, 0.6721, 0.0118], ["C", 0.8352, 0.0131, 0.0104], ["C", 0.6653, 0.17, 0.0107], ["C", 0.8266, 0.4998, 0.0126], ["C", 0.9989, 0.8347, 0.0114], ["C", 0.007, 0.3358, 0.017], ["Si", 0.1654, 0.6657, 0.0477], ["Si", 0.3349, 0.0006, 0.0481], ["Si", 0.1684, 0.1679, 0.0505], ["Si", 0.3323, 0.5, 0.0484], ["Si", 0.4993, 0.8325, 0.0477], ["Si", 0.5003, 0.3338, 0.0487], ["Si", 0.667, 0.6671, 0.0485], ["Si", 0.8324, 0.0031, 0.0491], ["Si", 0.6663, 0.1675, 0.0481], ["Si", 0.8311, 0.4995, 0.0489], ["Si", 0.9998, 0.832, 0.0494], ["Si", 0.0008, 0.3336, 0.0514], ["C", 0.1667, 0.5, 0.0612], ["C", 0.3333, 0.8333, 0.0612], ["C", 0.1667, 1.0, 0.0612], ["C", 0.3333, 0.3333, 0.0612], ["C", 0.5, 0.6667, 0.0612], ["C", 0.5, 0.1667, 0.0612], ["C", 0.6667, 0.5, 0.0612], ["C", 0.8333, 0.8333, 0.0612], ["C", 0.6667, 1.0, 0.0612], ["C", 0.8333, 0.3333, 0.0612], ["C", 0.0, 0.6667, 0.0612], ["C", 0.0, 0.1667, 0.0612], ["Si", 0.1667, 0.5, 0.0981], ["Si", 0.3333, 0.8333, 0.0981], ["Si", 0.1667, 1.0, 0.0981], ["Si", 0.3333, 0.3333, 0.0981], ["Si", 0.5, 0.6667, 0.0981], ["Si", 0.5, 0.1667, 0.0981], ["Si", 0.6667, 0.5, 0.0981], ["Si", 0.8333, 0.8333, 0.0981], ["Si", 0.6667, 1.0, 0.0981], ["Si", 0.8333, 0.3333, 0.0981], ["Si", 0.0, 0.6667, 0.0981], ["Si", 0.0, 0.1667, 0.0981], ["C", 0.1667, 0.6667, 0.1104], ["C", 0.3333, 0.0, 0.1104], ["C", 0.1667, 0.1667, 0.1104], ["C", 0.3333, 0.5, 0.1104], ["C", 0.5, 0.8333, 0.1104], ["C", 0.5, 0.3333, 0.1104], ["C", 0.6667, 0.6667, 0.1104], ["C", 0.8333, 0.0, 0.1104], ["C", 0.6667, 0.1667, 0.1104], ["C", 0.8333, 0.5, 0.1104], ["C", 0.0, 0.8333, 0.1104], ["C", 0.0, 0.3333, 0.1104], ["Si", 0.1667, 0.6667, 0.1472], ["Si", 0.3333, 0.0, 0.1472], ["Si", 0.1667, 0.1667, 0.1472], ["Si", 0.3333, 0.5, 0.1472], ["Si", 0.5, 0.8333, 0.1472], ["Si", 0.5, 0.3333, 0.1472], ["Si", 0.6667, 0.6667, 0.1472], ["Si", 0.8333, 0.0, 0.1472], ["Si", 0.6667, 0.1667, 0.1472], ["Si", 0.8333, 0.5, 0.1472], ["Si", 0.0, 0.8333, 0.1472], ["Si", 0.0, 0.3333, 0.1472], ["C", 1.0, 0.5, 0.1593], ["C", 0.1667, 0.8333, 0.1593], ["C", 0.0, 0.0, 0.1593], ["C", 0.1667, 0.3333, 0.1593], ["C", 0.3333, 0.6667, 0.1593], ["C", 0.3333, 0.1667, 0.1593], ["C", 0.5, 0.5, 0.1593], ["C", 0.6667, 0.8333, 0.1593], ["C", 0.5, 1.0, 0.1593], ["C", 0.6667, 0.3333, 0.1593], ["C", 0.8333, 0.6667, 0.1593], ["C", 0.8333, 0.1667, 0.1593], ["Si", 1.0, 0.5, 0.1962], ["Si", 0.1667, 0.8333, 0.1962], ["Si", 0.0, 0.0, 0.1962], ["Si", 0.1667, 0.3333, 0.1962], ["Si", 0.3333, 0.6667, 0.1962], ["Si", 0.3333, 0.1667, 0.1962], ["Si", 0.5, 0.5, 0.1962], ["Si", 0.6667, 0.8333, 0.1962], ["Si", 0.5, 1.0, 0.1962], ["Si", 0.6667, 0.3333, 0.1962], ["Si", 0.8333, 0.6667, 0.1962], ["Si", 0.8333, 0.1667, 0.1962], ["C", 0.1667, 0.6667, 0.2085], ["C", 0.3333, 0.0, 0.2085], ["C", 0.1667, 0.1667, 0.2085], ["C", 0.3333, 0.5, 0.2085], ["C", 0.5, 0.8333, 0.2085], ["C", 0.5, 0.3333, 0.2085], ["C", 0.6667, 0.6667, 0.2085], ["C", 0.8333, 0.0, 0.2085], ["C", 0.6667, 0.1667, 0.2085], ["C", 0.8333, 0.5, 0.2085], ["C", 0.0, 0.8333, 0.2085], ["C", 0.0, 0.3333, 0.2085], ["H", 0.1667, 0.6667, 0.2294], ["H", 0.3333, 0.0, 0.2294], ["H", 0.1667, 0.1667, 0.2294], ["H", 0.3333, 0.5, 0.2294], ["H", 0.5, 0.8333, 0.2294], ["H", 0.5, 0.3333, 0.2294], ["H", 0.6667, 0.6667, 0.2294], ["H", 0.8333, 0.0, 0.2294], ["H", 0.6667, 0.1667, 0.2294], ["H", 0.8333, 0.5, 0.2294], ["H", 0.0, 0.8333, 0.2294], ["H", 0.0, 0.3333, 0.2294], ["Ba", 0.7064, 0.6899, 0.7524], ["O", 0.8602, 0.6774, 0.5666], ["Ga", 0.3992, 0.6409, 0.7169], ["O", 0.1511, 0.817, 0.5637], ["O", 0.832, 0.9694, 0.7859], ["Ba", 0.4902, 0.2751, 0.7691], ["O", 0.7191, 0.2925, 0.7932], ["O", 0.1656, 0.8611, 0.9665], ["O", 0.4932, 0.7616, 0.7916], ["O", 0.0711, 0.9125, 0.9049], ["Ba", 0.9088, 0.2257, 0.8126], ["O", 0.2172, 0.5848, 0.7322], ["O", 0.8923, 0.1665, 0.7381], ["O", 0.8504, 0.3937, 0.6766], ["Ba", 0.1843, 0.8453, 0.7305], ["O", 0.9518, 0.4821, 0.9061], ["O", 0.2288, 0.8668, 0.6815], ["O", 0.02, 0.9729, 0.7421], ["Ga", 0.0204, 0.6823, 0.8256], ["O", 0.1125, 0.1765, 0.6838], ["O", 0.2889, 0.3189, 0.6296], ["O", 0.6713, 0.8358, 0.5682], ["Ba", 0.0683, 0.6104, 0.9467], ["O", 0.3181, 0.6476, 0.9654], ["Ga", 0.47, 0.4633, 0.8895], ["O", 0.1081, 0.2744, 0.9712], ["Ba", 0.4648, 0.8721, 0.6695], ["Ba", 0.2358, 0.0794, 0.6553], ["Ba", 0.3542, 0.0563, 0.9336], ["Ba", 0.3255, 0.3598, 0.8248], ["O", 0.4682, 0.5169, 0.7293], ["Ba", 0.1483, 0.5378, 0.8711], ["O", 0.5115, 0.0049, 0.9649], ["Ba", 0.6869, 0.0365, 0.6016], ["O", 0.7962, 0.7194, 0.687], ["Ga", 0.7619, 0.319, 0.6444], ["Ba", 0.4568, 0.9466, 0.8162], ["O", 0.1668, 0.3588, 0.5664], ["Ba", 0.8585, 0.6454, 0.8871], ["O", 0.2199, 0.7573, 0.835], ["Ba", 0.2947, 0.3844, 0.9394], ["O", 0.5798, 0.5284, 0.8594], ["O", 0.3755, 0.9983, 0.765], ["Ba", 0.7657, 0.2543, 0.9311], ["O", 0.5103, 0.5186, 0.9683], ["Ba", 0.1281, 0.9706, 0.7942], ["N", 0.8977, 0.3515, 0.9747], ["Ba", 0.1323, 0.3865, 0.6603], ["Ba", 0.359, 0.5487, 0.5995], ["O", 0.6851, 0.344, 0.566], ["N", 0.0002, 0.644, 0.7888], ["O", 0.4973, 0.0108, 0.8906], ["O", 0.703, 0.0236, 0.845], ["Ba", 0.7187, 0.6959, 0.6044], ["Ba", 0.8728, 0.9754, 0.7003], ["Ba", 0.6175, 0.9869, 0.758], ["Ba", 0.2317, 0.591, 0.7826], ["O", 0.3099, 0.6805, 0.566], ["O", 0.5157, 0.5055, 0.5684], ["Ba", 0.9235, 0.4579, 0.5867], ["Ba", 0.9088, 0.4073, 0.7241], ["O", 0.505, 0.0158, 0.567], ["O", 0.6139, 0.4885, 0.9166], ["O", 0.4905, 0.7922, 0.6244], ["Ga", 0.0248, 0.8525, 0.5824], ["O", 0.8564, 0.1907, 0.5661], ["O", 0.3242, 0.2657, 0.8905], ["O", 0.6542, 0.5233, 0.7979], ["Ba", 0.9624, 0.9314, 0.9483], ["O", 0.7463, 0.4714, 0.7481], ["N", 0.1462, 0.2459, 0.7809], ["O", 0.5527, 0.8305, 0.7184], ["O", 0.3093, 0.1518, 0.5674], ["Ga", 0.8071, 0.4949, 0.7838], ["O", 0.786, 0.0368, 0.9036], ["Ba", 0.9668, 0.6802, 0.66], ["N", 0.0372, 0.8692, 0.618], ["Ba", 0.7018, 0.7627, 0.8229], ["O", 0.6359, 0.3382, 0.966], ["Ba", 0.0263, 0.1089, 0.8787], ["O", 0.9023, 0.2911, 0.6258], ["O", 0.3678, 0.5875, 0.682], ["Ba", 0.5665, 0.5085, 0.6814], ["Ga", 0.6657, 0.5156, 0.9515], ["O", 0.3132, 0.1805, 0.9684], ["O", 0.3861, 0.5725, 0.8997], ["Ba", 0.2069, 0.3073, 0.7286], ["Ba", 0.6484, 0.3474, 0.8401], ["O", 0.9916, 0.9836, 0.5644], ["Ba", 0.4981, 0.2857, 0.6004], ["O", 0.7561, 0.4773, 0.6273], ["Ba", 0.3224, 0.8724, 0.6], ["O", 0.1007, 0.3133, 0.8474], ["Ga", 0.9765, 0.0959, 0.763], ["O", 0.3631, 0.1465, 0.8237], ["N", 0.8432, 0.661, 0.9645], ["O", 0.9897, 0.8359, 0.8386], ["Ba", 0.5227, 0.797, 0.9326], ["O", 0.5767, 0.1543, 0.6398], ["Ba", 0.2555, 0.981, 0.8665], ["Ba", 0.0657, 0.1689, 0.5992], ["Ga", 0.6594, 0.0205, 0.8787], ["O", 0.7018, 0.8535, 0.9669], ["O", 0.9139, 0.5244, 0.847]]}, "structure_after_r2scan": {"lattice_angstrom": [[9.228, 5.328, 0.0], [-9.228, 5.328, 0.0], [0.0, 0.0, 51.321]], "sites_fractional": [["Si", 0.0019, 0.5013, 0.5241], ["Si", 0.1669, 0.834, 0.5323], ["Si", 0.9975, 0.9977, 0.5331], ["Si", 0.1686, 0.3385, 0.5349], ["Si", 0.3335, 0.668, 0.5352], ["Si", 0.3272, 0.1637, 0.5361], ["Si", 0.5037, 0.4984, 0.5364], ["Si", 0.6668, 0.8309, 0.5363], ["Si", 0.5017, 0.0025, 0.5358], ["Si", 0.6672, 0.3308, 0.5345], ["Si", 0.8379, 0.669, 0.5338], ["Si", 0.8335, 0.1658, 0.5346], ["C", 0.1692, 0.6684, 0.5206], ["C", 0.3342, 0.0008, 0.5223], ["C", 0.1644, 0.1684, 0.5224], ["C", 0.3373, 0.5024, 0.523], ["C", 0.5007, 0.8341, 0.5232], ["C", 0.4988, 0.3305, 0.5231], ["C", 0.6687, 0.6654, 0.5228], ["C", 0.8315, 0.9986, 0.5221], ["C", 0.6677, 0.1662, 0.522], ["C", 0.8331, 0.5003, 0.5212], ["C", 0.001, 0.8336, 0.5206], ["C", 0.0006, 0.3332, 0.5211], ["Si", 0.1684, 0.6679, 0.4836], ["Si", 0.334, 0.0011, 0.4855], ["Si", 0.1669, 0.1674, 0.4855], ["Si", 0.3353, 0.5006, 0.4858], ["Si", 0.5008, 0.8335, 0.486], ["Si", 0.4989, 0.332, 0.4859], ["Si", 0.6667, 0.6668, 0.4857], ["Si", 0.8319, 0.9992, 0.4854], ["Si", 0.6658, 0.1655, 0.4854], ["Si", 0.8319, 0.4998, 0.4839], ["Si", 0.9998, 0.8339, 0.4845], ["Si", 1.0, 0.3319, 0.4839], ["C", 0.1667, 0.5, 0.4728], ["C", 0.3333, 0.8333, 0.4728], ["C", 0.1667, 1.0, 0.4728], ["C", 0.3333, 0.3333, 0.4728], ["C", 0.5, 0.6667, 0.4728], ["C", 0.5, 0.1667, 0.4728], ["C", 0.6667, 0.5, 0.4728], ["C", 0.8333, 0.8333, 0.4728], ["C", 0.6667, 1.0, 0.4728], ["C", 0.8333, 0.3333, 0.4728], ["C", 0.0, 0.6667, 0.4728], ["C", 0.0, 0.1667, 0.4728], ["Si", 0.1667, 0.5, 0.4359], ["Si", 0.3333, 0.8333, 0.4359], ["Si", 0.1667, 1.0, 0.4359], ["Si", 0.3333, 0.3333, 0.4359], ["Si", 0.5, 0.6667, 0.4359], ["Si", 0.5, 0.1667, 0.4359], ["Si", 0.6667, 0.5, 0.4359], ["Si", 0.8333, 0.8333, 0.4359], ["Si", 0.6667, 1.0, 0.4359], ["Si", 0.8333, 0.3333, 0.4359], ["Si", 0.0, 0.6667, 0.4359], ["Si", 0.0, 0.1667, 0.4359], ["C", 0.1667, 0.6667, 0.4236], ["C", 0.3333, 0.0, 0.4236], ["C", 0.1667, 0.1667, 0.4236], ["C", 0.3333, 0.5, 0.4236], ["C", 0.5, 0.8333, 0.4236], ["C", 0.5, 0.3333, 0.4236], ["C", 0.6667, 0.6667, 0.4236], ["C", 0.8333, 0.0, 0.4236], ["C", 0.6667, 0.1667, 0.4236], ["C", 0.8333, 0.5, 0.4236], ["C", 0.0, 0.8333, 0.4236], ["C", 0.0, 0.3333, 0.4236], ["Si", 0.1667, 0.6667, 0.3868], ["Si", 0.3333, 0.0, 0.3868], ["Si", 0.1667, 0.1667, 0.3868], ["Si", 0.3333, 0.5, 0.3868], ["Si", 0.5, 0.8333, 0.3868], ["Si", 0.5, 0.3333, 0.3868], ["Si", 0.6667, 0.6667, 0.3868], ["Si", 0.8333, 0.0, 0.3868], ["Si", 0.6667, 0.1667, 0.3868], ["Si", 0.8333, 0.5, 0.3868], ["Si", 0.0, 0.8333, 0.3868], ["Si", 0.0, 0.3333, 0.3868], ["C", 1.0, 0.5, 0.3746], ["C", 0.1667, 0.8333, 0.3746], ["C", 0.0, 0.0, 0.3746], ["C", 0.1667, 0.3333, 0.3746], ["C", 0.3333, 0.6667, 0.3746], ["C", 0.3333, 0.1667, 0.3746], ["C", 0.5, 0.5, 0.3746], ["C", 0.6667, 0.8333, 0.3746], ["C", 0.5, 1.0, 0.3746], ["C", 0.6667, 0.3333, 0.3746], ["C", 0.8333, 0.6667, 0.3746], ["C", 0.8333, 0.1667, 0.3746], ["Si", 1.0, 0.5, 0.3377], ["Si", 0.1667, 0.8333, 0.3377], ["Si", 0.0, 0.0, 0.3377], ["Si", 0.1667, 0.3333, 0.3377], ["Si", 0.3333, 0.6667, 0.3377], ["Si", 0.3333, 0.1667, 0.3377], ["Si", 0.5, 0.5, 0.3377], ["Si", 0.6667, 0.8333, 0.3377], ["Si", 0.5, 1.0, 0.3377], ["Si", 0.6667, 0.3333, 0.3377], ["Si", 0.8333, 0.6667, 0.3377], ["Si", 0.8333, 0.1667, 0.3377], ["C", 0.1667, 0.6667, 0.3254], ["C", 0.3333, 0.0, 0.3254], ["C", 0.1667, 0.1667, 0.3254], ["C", 0.3333, 0.5, 0.3254], ["C", 0.5, 0.8333, 0.3254], ["C", 0.5, 0.3333, 0.3254], ["C", 0.6667, 0.6667, 0.3254], ["C", 0.8333, 0.0, 0.3254], ["C", 0.6667, 0.1667, 0.3254], ["C", 0.8333, 0.5, 0.3254], ["C", 0.0, 0.8333, 0.3254], ["C", 0.0, 0.3333, 0.3254], ["H", 0.1667, 0.6667, 0.3046], ["H", 0.3333, 0.0, 0.3046], ["H", 0.1667, 0.1667, 0.3046], ["H", 0.3333, 0.5, 0.3046], ["H", 0.5, 0.8333, 0.3046], ["H", 0.5, 0.3333, 0.3046], ["H", 0.6667, 0.6667, 0.3046], ["H", 0.8333, 0.0, 0.3046], ["H", 0.6667, 0.1667, 0.3046], ["H", 0.8333, 0.5, 0.3046], ["H", 0.0, 0.8333, 0.3046], ["H", 0.0, 0.3333, 0.3046], ["Si", 0.9792, 0.4712, 0.0021], ["Si", 0.1679, 0.8363, 0.9983], ["Si", 0.9999, 0.0034, 0.0088], ["Si", 0.1591, 0.3275, 0.0008], ["Si", 0.3283, 0.6613, 0.9976], ["Si", 0.3311, 0.167, 0.9993], ["Si", 0.4988, 0.5026, 0.9999], ["Si", 0.6721, 0.8368, 0.9983], ["Si", 0.5044, 0.9988, 0.9976], ["Si", 0.6611, 0.3316, 0.9983], ["Si", 0.8316, 0.6614, 0.9977], ["Si", 0.8457, 0.2001, 1.0], ["C", 0.1581, 0.6604, 0.0095], ["C", 0.3359, 0.0001, 0.0109], ["C", 0.1684, 0.1667, 0.0137], ["C", 0.3303, 0.4978, 0.0113], ["C", 0.4994, 0.8302, 0.0104], ["C", 0.4969, 0.3339, 0.0117], ["C", 0.6688, 0.6689, 0.0115], ["C", 0.8348, 0.0109, 0.0108], ["C", 0.6643, 0.1674, 0.0113], ["C", 0.8266, 0.4974, 0.0125], ["C", 0.9981, 0.8326, 0.0113], ["C", 0.0079, 0.3332, 0.0172], ["Si", 0.165, 0.6649, 0.0478], ["Si", 0.3348, 0.0001, 0.0481], ["Si", 0.1681, 0.1677, 0.0503], ["Si", 0.3326, 0.4999, 0.0484], ["Si", 0.4993, 0.8319, 0.0479], ["Si", 0.4999, 0.3333, 0.0485], ["Si", 0.6665, 0.6663, 0.0483], ["Si", 0.8327, 0.0029, 0.0493], ["Si", 0.666, 0.167, 0.0484], ["Si", 0.831, 0.4993, 0.0489], ["Si", 0.9995, 0.8318, 0.0494], ["Si", 0.0013, 0.3334, 0.0515], ["C", 0.1667, 0.5, 0.0612], ["C", 0.3333, 0.8333, 0.0612], ["C", 0.1667, 1.0, 0.0612], ["C", 0.3333, 0.3333, 0.0612], ["C", 0.5, 0.6667, 0.0612], ["C", 0.5, 0.1667, 0.0612], ["C", 0.6667, 0.5, 0.0612], ["C", 0.8333, 0.8333, 0.0612], ["C", 0.6667, 1.0, 0.0612], ["C", 0.8333, 0.3333, 0.0612], ["C", 0.0, 0.6667, 0.0612], ["C", 0.0, 0.1667, 0.0612], ["Si", 0.1667, 0.5, 0.0981], ["Si", 0.3333, 0.8333, 0.0981], ["Si", 0.1667, 1.0, 0.0981], ["Si", 0.3333, 0.3333, 0.0981], ["Si", 0.5, 0.6667, 0.0981], ["Si", 0.5, 0.1667, 0.0981], ["Si", 0.6667, 0.5, 0.0981], ["Si", 0.8333, 0.8333, 0.0981], ["Si", 0.6667, 1.0, 0.0981], ["Si", 0.8333, 0.3333, 0.0981], ["Si", 0.0, 0.6667, 0.0981], ["Si", 0.0, 0.1667, 0.0981], ["C", 0.1667, 0.6667, 0.1104], ["C", 0.3333, 0.0, 0.1104], ["C", 0.1667, 0.1667, 0.1104], ["C", 0.3333, 0.5, 0.1104], ["C", 0.5, 0.8333, 0.1104], ["C", 0.5, 0.3333, 0.1104], ["C", 0.6667, 0.6667, 0.1104], ["C", 0.8333, 0.0, 0.1104], ["C", 0.6667, 0.1667, 0.1104], ["C", 0.8333, 0.5, 0.1104], ["C", 0.0, 0.8333, 0.1104], ["C", 0.0, 0.3333, 0.1104], ["Si", 0.1667, 0.6667, 0.1472], ["Si", 0.3333, 0.0, 0.1472], ["Si", 0.1667, 0.1667, 0.1472], ["Si", 0.3333, 0.5, 0.1472], ["Si", 0.5, 0.8333, 0.1472], ["Si", 0.5, 0.3333, 0.1472], ["Si", 0.6667, 0.6667, 0.1472], ["Si", 0.8333, 0.0, 0.1472], ["Si", 0.6667, 0.1667, 0.1472], ["Si", 0.8333, 0.5, 0.1472], ["Si", 0.0, 0.8333, 0.1472], ["Si", 0.0, 0.3333, 0.1472], ["C", 1.0, 0.5, 0.1593], ["C", 0.1667, 0.8333, 0.1593], ["C", 0.0, 0.0, 0.1593], ["C", 0.1667, 0.3333, 0.1593], ["C", 0.3333, 0.6667, 0.1593], ["C", 0.3333, 0.1667, 0.1593], ["C", 0.5, 0.5, 0.1593], ["C", 0.6667, 0.8333, 0.1593], ["C", 0.5, 1.0, 0.1593], ["C", 0.6667, 0.3333, 0.1593], ["C", 0.8333, 0.6667, 0.1593], ["C", 0.8333, 0.1667, 0.1593], ["Si", 1.0, 0.5, 0.1962], ["Si", 0.1667, 0.8333, 0.1962], ["Si", 0.0, 0.0, 0.1962], ["Si", 0.1667, 0.3333, 0.1962], ["Si", 0.3333, 0.6667, 0.1962], ["Si", 0.3333, 0.1667, 0.1962], ["Si", 0.5, 0.5, 0.1962], ["Si", 0.6667, 0.8333, 0.1962], ["Si", 0.5, 1.0, 0.1962], ["Si", 0.6667, 0.3333, 0.1962], ["Si", 0.8333, 0.6667, 0.1962], ["Si", 0.8333, 0.1667, 0.1962], ["C", 0.1667, 0.6667, 0.2085], ["C", 0.3333, 0.0, 0.2085], ["C", 0.1667, 0.1667, 0.2085], ["C", 0.3333, 0.5, 0.2085], ["C", 0.5, 0.8333, 0.2085], ["C", 0.5, 0.3333, 0.2085], ["C", 0.6667, 0.6667, 0.2085], ["C", 0.8333, 0.0, 0.2085], ["C", 0.6667, 0.1667, 0.2085], ["C", 0.8333, 0.5, 0.2085], ["C", 0.0, 0.8333, 0.2085], ["C", 0.0, 0.3333, 0.2085], ["H", 0.1667, 0.6667, 0.2294], ["H", 0.3333, 0.0, 0.2294], ["H", 0.1667, 0.1667, 0.2294], ["H", 0.3333, 0.5, 0.2294], ["H", 0.5, 0.8333, 0.2294], ["H", 0.5, 0.3333, 0.2294], ["H", 0.6667, 0.6667, 0.2294], ["H", 0.8333, 0.0, 0.2294], ["H", 0.6667, 0.1667, 0.2294], ["H", 0.8333, 0.5, 0.2294], ["H", 0.0, 0.8333, 0.2294], ["H", 0.0, 0.3333, 0.2294], ["Ba", 0.717, 0.6519, 0.7426], ["O", 0.8615, 0.6697, 0.5658], ["Ga", 0.3832, 0.5802, 0.7145], ["O", 0.1558, 0.8172, 0.564], ["O", 0.7963, 0.9097, 0.7825], ["Ba", 0.5263, 0.2505, 0.7721], ["O", 0.7705, 0.2992, 0.793], ["O", 0.1622, 0.8483, 0.9667], ["O", 0.4511, 0.6987, 0.795], ["O", 0.0779, 0.905, 0.9052], ["Ba", 0.8958, 0.1661, 0.8109], ["O", 0.2055, 0.5174, 0.7313], ["O", 0.8381, 0.0884, 0.735], ["O", 0.8661, 0.3618, 0.6753], ["Ba", 0.1569, 0.7964, 0.7309], ["O", 0.9437, 0.4477, 0.9076], ["O", 0.2158, 0.8343, 0.6818], ["O", 0.9933, 0.9203, 0.7385], ["Ga", 0.0391, 0.6871, 0.8296], ["O", 0.095, 0.1378, 0.6828], ["O", 0.3206, 0.3067, 0.6317], ["O", 0.6687, 0.8237, 0.5678], ["Ba", 0.0647, 0.5926, 0.9472], ["O", 0.3177, 0.6497, 0.9658], ["Ga", 0.4898, 0.4586, 0.8884], ["O", 0.1236, 0.2951, 0.9703], ["Ba", 0.4523, 0.8355, 0.6696], ["Ba", 0.2209, 0.0431, 0.6547], ["Ba", 0.3527, 0.0298, 0.9361], ["Ba", 0.3362, 0.3366, 0.832], ["O", 0.4592, 0.4581, 0.7238], ["Ba", 0.134, 0.4985, 0.8722], ["O", 0.5186, 0.002, 0.9658], ["Ba", 0.6958, 0.0156, 0.6009], ["O", 0.7735, 0.6753, 0.6866], ["Ga", 0.7686, 0.2923, 0.6437], ["Ba", 0.4427, 0.891, 0.8196], ["O", 0.158, 0.3531, 0.5661], ["Ba", 0.865, 0.6298, 0.8895], ["O", 0.2234, 0.7492, 0.8451], ["Ba", 0.2956, 0.3563, 0.937], ["O", 0.6045, 0.5236, 0.859], ["O", 0.3653, 0.9802, 0.7597], ["Ba", 0.7573, 0.2212, 0.934], ["O", 0.505, 0.5122, 0.9675], ["Ba", 0.1431, 0.9615, 0.7925], ["N", 0.8933, 0.3429, 0.9757], ["Ba", 0.1173, 0.3535, 0.6609], ["Ba", 0.3515, 0.5268, 0.5994], ["O", 0.6919, 0.3466, 0.5656], ["N", 0.037, 0.6519, 0.7929], ["O", 0.5055, 0.9949, 0.8944], ["O", 0.6932, 0.9805, 0.8469], ["Ba", 0.7093, 0.6675, 0.6026], ["Ba", 0.8468, 0.9363, 0.696], ["Ba", 0.5749, 0.9104, 0.7569], ["Ba", 0.2016, 0.5186, 0.7817], ["O", 0.3096, 0.6707, 0.5664], ["O", 0.5122, 0.4967, 0.5682], ["Ba", 0.9329, 0.4388, 0.5852], ["Ba", 0.9109, 0.3487, 0.7236], ["O", 0.5059, 0.0135, 0.5676], ["O", 0.6157, 0.4804, 0.917], ["O", 0.492, 0.7667, 0.6244], ["Ga", 0.0206, 0.8397, 0.5823], ["O", 0.8521, 0.1818, 0.5658], ["O", 0.3553, 0.2615, 0.8822], ["O", 0.6795, 0.5042, 0.7961], ["Ba", 0.9627, 0.9232, 0.948], ["O", 0.8173, 0.486, 0.7477], ["N", 0.103, 0.1919, 0.7764], ["O", 0.5326, 0.7707, 0.7171], ["O", 0.307, 0.1541, 0.5675], ["Ga", 0.8498, 0.5016, 0.7841], ["O", 0.7811, 0.9917, 0.9045], ["Ba", 0.9534, 0.6452, 0.6607], ["N", 0.0335, 0.8535, 0.618], ["Ba", 0.6992, 0.7212, 0.8196], ["O", 0.6338, 0.3303, 0.9661], ["Ba", 0.9888, 0.0372, 0.8724], ["O", 0.9131, 0.275, 0.6238], ["O", 0.3545, 0.5557, 0.6788], ["Ba", 0.5363, 0.4657, 0.6727], ["Ga", 0.6637, 0.5071, 0.9521], ["O", 0.3084, 0.1683, 0.968], ["O", 0.3898, 0.5521, 0.8982], ["Ba", 0.2095, 0.2342, 0.7287], ["Ba", 0.6721, 0.3354, 0.8393], ["O", 0.9884, 0.9751, 0.5648], ["Ba", 0.5056, 0.2579, 0.5999], ["O", 0.7538, 0.4483, 0.6282], ["Ba", 0.3261, 0.854, 0.5995], ["O", 0.0894, 0.2735, 0.8458], ["Ga", 0.9382, 0.0354, 0.7592], ["O", 0.391, 0.1359, 0.8196], ["N", 0.8415, 0.6545, 0.9642], ["O", 0.0031, 0.8441, 0.8394], ["Ba", 0.5206, 0.7712, 0.9336], ["O", 0.588, 0.1245, 0.6396], ["Ba", 0.2807, 0.9897, 0.8693], ["Ba", 0.088, 0.1619, 0.5983], ["Ga", 0.6543, 0.9856, 0.8807], ["O", 0.7052, 0.8553, 0.9673], ["O", 0.9209, 0.5263, 0.8495]]}, "definitions": "The barrier for holes is the channel's valence edge less the insulator's, and that for electrons is the insulator's conduction edge less the channel's. By our own rule, the glass's valence edge passes over one filled level for every 20 anions, which in oxides usually puts it 0.2 to 0.7 eV under the highest, and with nitrogen can put it further. Its conduction edge passes over up to as many empty levels that are spread over fewer than ten atoms.", "run_times": ["r²SCAN and HSE06 on the channel's crystal (8 atoms): 8 s on 16 vCPUs (Intel Xeon).", "melt, quench and vibrations of the glass with PET-MAD, 6 runs (94 atoms): 1,491 to 1,587 s each on 4 vCPUs (AMD EPYC).", "r²SCAN relaxation of the glass in the DFT code, 6 runs (94 atoms): 520 to 1,796 s each on 16 vCPUs (Intel Xeon).", "levels of the glass in the DFT code, once with HSE06 and twice with dielectric-dependent PBE0, 6 runs (94 atoms): 467 to 1,024 s each on 16 vCPUs (Intel Xeon).", "melt and quench of the insulator on the channel with PET-MAD, 10 runs (272 atoms): 1,124 to 1,626 s each on 16 vCPUs (AMD EPYC).", "r²SCAN relaxation of the stack in the DFT code, 10 runs (368 atoms): 373 to 960 s each on 16 vCPUs (Intel Xeon)."]}